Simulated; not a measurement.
{"title": "Diffusion of Be through Al₃Sc, by Al vacancies", "series": ["Be in intermetallic compounds, on a host atom's site", "Guests in Al₃Sc, on the Al site"], "method": "Plane-wave PAW DFT in our DFT code, in a neutral periodic cell of the ideal crystal, of fixed size, at 0 K, with no zero-point energy or spin–orbit coupling. The learned potential PET-OMat-S 1.0 proposed starting structures, and gives none of the values. r²SCAN relaxed them with quicker settings: a 2×2×2 k-mesh, a smearing of 0.2 eV, coarser grids, larger cores for a host's late metals, and plane waves that fade out around 390 eV. r²SCAN's energies are single points at those structures, on a 6×6×6 mesh (interpolated from a coarser one) with that cutoff at 390 eV and a search for lower electronic and magnetic states, and are extrapolated from a smearing of 0.1 eV to none. PBEsol, RPBE and optB86b-vdW gave single points on the coarse mesh, with spin only where r²SCAN has moments and with those structures stretched to each one's own lattice, and take r²SCAN's correction for the mesh.", "search": "The potential found 10 forms and tried 36 paths between them. r²SCAN then made 11 relaxations, screened the saddles that could matter by single points, and made 5 climbing-image elastic bands, from bent starts. No saddle's vibrations were calculated. The search allows one vacancy, within 5.3 Å of the guest, and at most one host atom on a wrong site, so it leaves out clusters of vacancies. This is diffusion through the perfect lattice, while in a real film grain boundaries are often much faster.", "definitions": "The migration barrier is the highest saddle of the lowest path found on which the guest can travel without end, over the defect's lowest form. The pair has to travel as a whole, so the vacancy must also get round the guest, or leave it and come back. A binding energy is positive where the two attract. The activation energies are the highest saddle over the lone guest on its site, with and without the cost of making the vacancy, and hold at low temperature while few guests are paired. But where a vacancy costs less than the binding energy, most guests on these sites are paired in equilibrium, so the one with equilibrium vacancies counts from the pair, and equals the migration barrier. Clusters aren't allowed for. A guest that prefers another sort of site has to pay that difference too. A removed host atom goes to a reservoir at either of two limits. Each is where the host meets that pure element (face-centred cubic Al; hexagonal close-packed Sc) or, if that comes first, where the other element's vacancies cost nothing. Each method has its own limits, which are named as in r²SCAN. These are outer bounds, which ignore antisites, the host's other compounds and any that the guest would form. A relaxation volume is by how much the defect would swell a free crystal, and directions are on the conventional cell's three axes.", "known_errors": "Against measurements, the main method's activation energies with equilibrium vacancies, taken at a pure element's chemical potential or midway between the two and not at these records' narrower limits, were 51% off on average (2.25 eV, and at worst 101% too high, for Mo in MoSi₂) for 10 cases in TiC, ZrC, NbC, NiAl, MoSi₂, TiSi₂, CoSi₂ and TiN, and 9 were too high. That misses our mark for the values. The other functionals erred alike. The cell's size and the search's limits explain a part. The rest, which wasn't tested, is probably that real samples are off stoichiometry, and diffuse by clusters of defects or along boundaries. So diffusion in a real film may be many decades faster. The barrier wasn't checked apart from the other terms. In tests, a final mesh 1.6 times as dense moved 9 barriers by 0.01 eV on average (0.4% of their size, and 0.03 eV at most), and 21 vacancies' formation energies by 0.03 eV on average (1.4% of their size, and 0.13 eV at most). Cells of twice the size moved 14 barriers by 0.09 eV on average (3.0% of their size, and 0.39 eV at most), and 12 vacancies' formation energies by 0.07 eV on average (2.3% of their size, and 0.29 eV at most). VASP in our DFT code's place moved 7 barriers by 0.01 eV on average (0.3% of their size, and 0.02 eV at most), and 4 vacancies' formation energies by 0.01 eV on average (0.3% of their size, and 0.02 eV at most). The search can miss a lower path or form. Of 53 routes that a test searched again, twice as hard and with other potentials, 4 ended with a saddle or a resting form over 0.1 eV lower, and 2 with one that much higher, by up to 23% of the barrier. Binding energies are less sure in proportion. The denser mesh moved 7 of them by 0.03 eV on average (9% of their size, and 0.06 eV at most), and the larger cells moved 10 by 0.04 eV (10%, and 0.14 eV at most).", "host": {"name": "Al₃Sc", "structure": "Cu₃Au type", "space_group": "Pm-3m (221)", "r²SCAN lattice constants, Å": [4.087, 4.087, 4.087], "r²SCAN bulk modulus, GPa": 94, "supercell": "108 sites, at least 12.26 Å from their images", "formation energy, eV per atom": {"r²SCAN": -0.49, "PBEsol": -0.47, "RPBE": -0.44, "optB86b-vdW": -0.48}, "r²SCAN mean Bader charges, e": {"Al": -0.42, "Sc": 1.25}, "r²SCAN chemical potentials, in eV from the pure elements'": {"Al-rich": {"Al": 0.0, "Sc": -1.97}, "Sc-rich": {"Al": -0.66, "Sc": 0.0}}}, "values": {"migration barrier, eV": {"r²SCAN": 1.11, "PBEsol": 1.05, "RPBE": 0.97, "optB86b-vdW": 1.0}, "vacancy's formation energy, eV": {"against pure Al": {"r²SCAN": 1.51, "PBEsol": 1.57, "RPBE": 1.35, "optB86b-vdW": 1.45}, "Al-rich": {"r²SCAN": 1.51, "PBEsol": 1.57, "RPBE": 1.35, "optB86b-vdW": 1.45}, "Sc-rich": {"r²SCAN": 0.86, "PBEsol": 0.94, "RPBE": 0.76, "optB86b-vdW": 0.81}}, "activation energy with equilibrium vacancies, eV": {"Al-rich": {"r²SCAN": 2.68, "PBEsol": 2.68, "RPBE": 2.36, "optB86b-vdW": 2.51}, "Sc-rich": {"r²SCAN": 2.02, "PBEsol": 2.04, "RPBE": 1.78, "optB86b-vdW": 1.87}}, "binding energy of the lowest pair, eV": {"r²SCAN": -0.05, "PBEsol": -0.05, "RPBE": -0.05, "optB86b-vdW": -0.05}, "activation energy at a fixed concentration of vacancies, eV": {"r²SCAN": 1.16, "PBEsol": 1.1, "RPBE": 1.02, "optB86b-vdW": 1.05}, "r²SCAN binding energy of a pair 5.01 Å apart, eV": -0.05, "the path's highest hop that moves the guest": {"in which": "the guest moves 3.08 Å", "its top over the lowest pair, eV": {"r²SCAN": 1.02, "PBEsol": 1.03, "RPBE": 0.91, "optB86b-vdW": 0.97}}, "directions": "That barrier is for travel in all three dimensions.", "agreement": "r²SCAN, PBEsol, RPBE and optB86b-vdW put the migration barrier from 0.97 to 1.11 eV, a spread of 13% of r²SCAN's value."}, "rates": {"about": "Each is log₁₀ of a rate in s⁻¹, as ν exp(−E/kT) with that functional's energy. ν is 4.9 THz, the frequency in a sine-shaped well of the limiting hop's r²SCAN height, length and mass. That leaves out the entropy and the number of equivalent hops, which can add two or more decades, and an error of 0.1 eV is 0.75 decades at 400 °C.", "one pair's passages over the highest saddle": {"100 °C": {"r²SCAN": -2.3, "PBEsol": -1.5, "RPBE": -0.4, "optB86b-vdW": -0.8}, "400 °C": {"r²SCAN": 4.4, "PBEsol": 4.8, "RPBE": 5.4, "optB86b-vdW": 5.2}, "800 °C": {"r²SCAN": 7.5, "PBEsol": 7.8, "RPBE": 8.1, "optB86b-vdW": 8.0}}}, "the lowest form, in r²SCAN": {"form": "The guest is on a site of Al, 0.01 Å from its centre. Empty site: Al (5.0 Å from the guest).", "guest's nearest atoms' distances, Å": {"Al": [2.83, 2.83, 2.83, 2.83, 2.83, 2.84, 2.84, 2.86], "Sc": [2.86, 2.88, 2.88, 2.88]}, "guest's Bader charge, e": -0.02, "guest's Bader volume, Å³": 12.2, "guest's moment, μB": 0.0, "relaxation volume, Å³": -6.2, "atoms around the guest (x y z from it, Å)": "Al 2.00 0.00 -2.00; Al 0.01 1.99 2.02; Al 0.00 2.00 -2.00; Al -2.00 0.00 -2.00; Al -0.01 -2.00 -2.01; Al 0.03 -2.00 2.02; Al -2.00 0.00 2.02; Al 2.02 -0.01 2.02; Sc 2.02 -2.03 0.00; Sc -2.03 -2.03 0.01; Sc 2.03 2.03 0.01; Sc -2.04 2.04 0.01"}, "the highest saddle, in r²SCAN": {"on a hop in which": "an atom of Al moves 2.85 Å", "that atom's nearest atoms' distances, Å": {"Al": [2.54, 2.54, 2.96, 2.96], "Sc": [2.76, 2.76]}, "guest's nearest atoms' distances, Å": {"Al": [2.73, 2.78, 2.78, 2.79, 2.83, 2.88, 2.89], "Sc": [2.83, 2.85, 2.89, 2.89]}, "guest's Bader charge, e": -0.07, "guest's Bader volume, Å³": 13.1, "guest's moment, μB": 0.0, "relaxation volume, Å³": -2.6, "atoms around the guest (x y z from it, Å)": "Al -0.01 1.95 -1.91; Al -2.02 -0.05 -1.91; Al 2.00 -0.02 -1.93; Al -0.01 -2.02 -1.93; Sc 2.02 1.98 0.11; Al 1.90 -0.13 2.10; Sc -2.04 1.99 0.10; Al -1.96 -0.07 2.11; Al -0.01 1.97 2.11; Sc -2.00 -2.09 0.12; Sc 2.03 -2.06 0.01"}, "path": {"about": "Energies here are r²SCAN's with the quicker settings, over form A, which is the lowest with the final ones. These hops can be repeated without end, and each round advances the guest by 2.36 Å along [1 1 -1] on average.", "forms": {"A": {"energy, eV": 0.0, "form": "The guest is on a site of Al, 0.01 Å from its centre. Empty site: Al (5.0 Å from the guest)."}, "B": {"energy, eV": 0.03, "form": "The guest is on a site of Al, 0.06 Å from its centre. Empty site: Al (4.0 Å from the guest)."}, "C": {"energy, eV": 0.08, "form": "The guest is on a site of Al, 0.1 Å from its centre. Empty site: Al (3.0 Å from the guest)."}}, "hops": [{"from": "A", "to": "B", "in which": "an atom of Al moves 2.8 Å", "top, eV": 1.02}, {"from": "B", "to": "A", "in which": "an atom of Al moves 2.8 Å", "top, eV": 1.02}, {"from": "A", "to": "C", "in which": "an atom of Al moves 2.85 Å", "top, eV": 1.1}, {"from": "C", "to": "C", "in which": "the guest moves 3.08 Å", "top, eV": 1.02}, {"from": "C", "to": "C", "in which": "an atom of Al moves 2.7 Å", "top, eV": 0.68}, {"from": "C", "to": "A", "in which": "an atom of Al moves 2.85 Å", "top, eV": 1.1}]}, "run_times": ["r²SCAN relaxation of the perfect supercell, in our DFT code (108 atoms): 33 s on 16 vCPUs (AMD EPYC).", "r²SCAN single points at the full cutoff, on the fine mesh with a search for lower electronic states, and on the coarse mesh, in our DFT code, 2 runs (107 to 108 atoms): 407 to 453 s each on 16 vCPUs (AMD EPYC).", "single points in PBEsol, RPBE, optB86b-vdW, in our DFT code, 2 runs (107 to 108 atoms): 71 to 81 s each on 8 vCPUs (AMD EPYC).", "relaxations of a reference crystal or molecule in each functional, in our DFT code, 8 runs (1 to 4 atoms): 5 to 22 s each on 8 vCPUs (AMD EPYC, Intel Xeon).", "a search for forms and paths with the learned potential PET-OMat-S 1.0, which only proposes structures (107 atoms): 273 s on 8 vCPUs (AMD EPYC).", "a stretch of the search for the lowest path, which is many r²SCAN relaxations and elastic bands, in our DFT code (107 atoms): 65 s on one H100.", "r²SCAN single points at the full cutoff, on the fine mesh with a search for lower electronic states, and on the coarse mesh, in our DFT code, 7 runs (107 to 108 atoms): 22 to 33 s each on one H100.", "single points in PBEsol, RPBE, optB86b-vdW, in our DFT code, 2 runs (107 to 108 atoms): 9 to 41 s each on one H100.", "a search for single sites' forms with the learned potential PET-OMat-S 1.0, which only proposes structures, 2 runs (107 to 108 atoms): 79 to 114 s each on 4 vCPUs (AMD EPYC, Intel Xeon).", "r²SCAN relaxations of one site, in our DFT code, 2 runs (107 to 108 atoms): 41 to 89 s each on 8 vCPUs (AMD EPYC)."]}